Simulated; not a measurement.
{"formula": "MnFeAl12", "space_group": "Amm2", "property": "surface energy and work function", "of": {"face": "(0 1 1)", "terminations": ["Al, with Al at 0.27 Å, 2 Al at 0.83 Å, 2 Al at 1.70 Å, Al at 2.04 Å and Mn at 2.38 Å beneath it as cut", "2 Al, with 2 Al at 0.87 Å, Al at 1.19 Å and Fe at 1.52 Å beneath it as cut"]}, "method": {"name": "r²SCAN on a slab", "program": "dft", "known_error": "In our r²SCAN tests on four faces of Fe and Ni, work functions were 0.25 to 1.0 eV too low, and Fe's mean surface energy matched measurement; other magnets' are untested."}, "notes": ["The slab was started in the crystal's magnetic order, and no other was tried at the face.", "The surface stress is rough: in our test on one face of a metal, it went from 0.8 to 1.9 N/m with the mesh and the thickness.", "The moments are sizes, for each element's outermost atoms, however deep those lie. Each is within a sphere whose radius is about 0.4 of its atom's shortest bond, so a change in that bond at the face changes the value by that alone.", "The cut breaks 44.4 Al–Al (2.54 to 2.97 Å), 2.3 Fe–Al (2.60 Å) and 2.3 Mn–Al (2.50 Å) bonds per nm², for the two new faces together.", "The slab's two sides differ, so its energy and stress are their means, and any pair of numbers is in the order of the terminations.", "The slab is bare and stoichiometric. A learned potential (PET-OMat) chose its cut and starting positions, from which r²SCAN relaxed it, with its middle held. A reconstruction may have been missed, and no other thickness was tried.", "The remaining notes are on the crystal's structure and ground state.", "r²SCAN puts the magnetic metals Cr, Fe and Co too low in energy beside many of their compounds, so one that has been made can seem unstable, most of all where that element is among its competing phases.", "r²SCAN can give a metal moments that are too large, or that the real one lacks, and can choose the wrong order."], "values": {"mean_surface_energy_J_per_m2": 1.36, "work_function_eV": [4.21, 4.21], "mean_tensile_surface_stress_averaged_over_directions_N_per_m": 1.4, "outer_atoms_move_out_from_slab_middle_A": [{"Al": -0.3}, {"Al": -0.1}], "moment_within_spheres_of_topmost_atoms_μB": [{"Mn": 1.97, "Fe": 0.55}, {"Mn": 2.2, "Fe": 0.92}], "their_moment_within_spheres_in_the_crystal_μB": [{"Mn": 1.01, "Fe": 0.54}, {"Mn": 1.01, "Fe": 0.54}]}, "structure": {"cell": {"a": 8.72, "b": 7.449, "c": 6.405}, "sites": [["Mn", "2a", 0, 0, 0], ["Fe", "2b", 0.5, 0, 0.0773], ["Al", "4c", 0.1507, 0, 0.6819], ["Al", "4c", 0.3488, 0, 0.3909], ["Al", "4d", 0, 0.1827, 0.3279], ["Al", "4e", 0.5, 0.1828, 0.7484], ["Al", "8f", 0.2513, 0.1752, 0.0359]], "relaxed_in": "r²SCAN", "starting_structure": "a calculated one from the Materials Project", "slab": {"atoms": 84, "thickness_A": 14.6, "surface_cell": {"a": 8.72, "b": 9.82, "gamma": 90.0}}}, "ground_state": {"method": "r²SCAN", "program": "dft", "energy_above_hull_meV_per_atom": 8, "magnetic_order": "antiferromagnetic"}, "notes_on_the_results": {"notes": ["Another cut of this face gives 1.35 J/m², as the mean of its two sides."]}, "run_times": {"this_property": ["The learned potential PET-OMat, first guess at the structure, which DFT may not use (28 atoms): 7 s on 4 vCPUs (AMD EPYC).", "The learned potential PET-OMat, screening and relaxations of candidate slabs, 4 runs: from 46 s (at most 96 atoms, 1 face) to 3.1 min (at most 200 atoms, 4 faces) on 16 vCPUs (AMD EPYC), summing to 7.5 min.", "r²SCAN relaxation in a fixed cell, 5 runs (spin-polarised, cell with vacuum, 5 steps): from 84 s (56 atoms, 30 k-points) to 3.0 min (84 atoms, 20 k-points) on 16 vCPUs (AMD EPYC), summing to 11 min.", "r²SCAN single point, 8 runs (spin-polarised): from 60 s (28 atoms, 576 k-points) to 8.0 min (84 atoms, 42 k-points, cell with vacuum) on 16 vCPUs (AMD EPYC), summing to 22 min.", "Together these used 11 vCPU-hours.", "These runs were for 5 cuts of its faces together."]}}